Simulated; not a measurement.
{"what": "the N 1s, C 1s and Si 2p XPS lines at a defect", "defect": "a vacancy of C", "passivant": "3 N in place of 3 Si beside it", "place": "3.8 Å into the 4H-SiC from interface 1, the Si face, (0001), of 4H-SiC under SiO₂", "stack": "SiO₂ on the polar faces of 4H-SiC", "model": "The clean cell has 282 atoms and is 11.1 × 11.1 Å in the plane. It repeats 15 Å of 4H-SiC and 11 Å of amorphous SiO₂, with no vacuum. In the plane the 4H-SiC has r²SCAN's lattice constant (a = 3.078 Å). The film is one small, fully bonded network of about 2.2 g/cm³, which stands in for the glass. Interface 1 has 11 Si–O bonds to the film, with one C adatom on three Si. Interface 2 has eight C–Si and three C–O bonds to the film. The cell is one of 48 networks that were annealed by switching bonds under a model of springs, with eight H atoms on chosen sorts of site. The learned potential PET-MAD relaxed the lowest, and r²SCAN chose among eight for a low energy, a clean gap, a small field in the channel and a usual density. The cell was aged until 47 anneals and pushes with PET-MAD proposed nothing that r²SCAN put 0.01 eV lower. r²SCAN then relaxed its atoms and its period. A real interface has many local structures, and this is only one.", "method": "XPS binding energies by ΔSCF in VASP 6.6.1, with plane waves to 420 eV and PAW potentials, in the screened hybrid HSE06, the meta-GGA r²SCAN and the GGA PBEsol, each self-consistent. A binding energy is the total energy with one core electron taken from one atom, less the ground state's, with the atoms held. The valence electrons relax about the hole. The hole is spherical and has no spin, and the other core electrons are frozen, so there are no multiplets, spin–orbit splittings, satellites or widths. The structures were relaxed beforehand in our DFT code's HSE06. The runs have the one k-point (¼, ¼, ¼). The electron leaves the cell, and the hole's periodic images are removed by this study's own solution of Komsa and Pasquarello's model, with the layers' calculated optical permittivities. That leaves a lone hole at its nearest interface, with the thick layer on each side going on for ever, and with any layer of under 8.5 Å between them as it is. No layer has free carriers. The defect has the lowest form that a search found near its site, from starts that were built by rule or proposed by learned potentials. It's named as it was built, and its bonds show what it became. Only a few of the added and near atoms have a hole. Most near ones were picked for a bond to an added atom or for the largest change of their potential in our DFT code, so they aren't typical. Each charge has the spin that a search for lower electronic states found in our DFT code, and keeps it with the hole. Of the charges that stayed at the defect, those given are up to three that HSE06 has lowest as the Fermi level crosses the gap of 4H-SiC, with the one at its top, and the neutral one of a bare O vacancy. None under −4 was tried, and those over +4 only for some impurities and added protons. The defect's own images are removed by that model too, with static permittivities, and its cell is lined up with the clean stack at the far atoms. The PAW files are C, H, N, O and Si_GW. VASP's warning from BRMIX comes once, as a charged cell's run starts from neutral atoms' densities, and is harmless there. Where mixing didn't settle, a run went on by direct minimisation, and any error from FEXCP is that first try's.", "known_errors": "Against measurements, this study's HSE06 values (r²SCAN's at metals) were off on average by 0.32 eV (28.4%) in 55 shifts of atoms at interfaces or defects (with the right sign in 50 of the 51 of 0.3 eV or more), 0.33 eV (12.1%) in 16 shifts between layers (with the right sign in 16 of the 16 of 0.3 eV or more) and 0.42 eV (42% of a typical shift of 1 eV) in 38 lines counted from another element's or from a metal's Fermi level. Our marks are 25% with nine right signs in ten for each of the first two groups, and 0.5 eV for the third. By those, the first misses. Without GeO₂'s values, whose miss led us to change Ge's PAW file, the first group was 0.29 eV (26.6%) off, and the first misses. 49 more measured values have no calculated one. A measured peak's assignment to a bonding is itself often inferred, and some were measured on another shell, as Ga's and Ge's 3d. Of the shifts in the first two groups, Si's 36 were 0.20 eV (10.8%) off. As a test of the frozen core, HSE06's shifts between gas molecules were set against all-electron ΔSCF in PySCF: N 1s was, on average over 5 shifts, 0.07 eV (2%) off; C 1s was, on average over 6 shifts, 0.09 eV (2%) off, mostly too large; Si 2p was, on average over 5 shifts, 0.26 eV (12%) too large. In r²SCAN, a cell of twice the area moved six shifts in three clean stacks by up to 0.04 eV (4% of a shift of 1 eV), and a 4 × 4 mesh of k-points by up to 0.01. A shift between two layers includes this model's interface dipole. Its error can only be judged from the band offsets, which have the functional's own error too. In our DFT code's HSE06 its barrier for holes from 4H-SiC into amorphous SiO₂, at its (0001) face, is 0.64 eV (23%) under the median of 4 laboratories' measurements, which span 1.1 eV. Over this study's defects the size checks average 0.02, 0.03 and 0.07 eV at charges 0, ±1 and ±2 (about 9, 3 and 6% of the initial-state changes), though far-reaching forms have none. At ±3 and ±4, where few have one, the correction for the defect's images averages 0.4 eV (25%). No higher charge has one, so those are the least sure. ", "notes": ["With the defect in charge +3, C131 lies 2.3 Å from its own site in the clean stack; N284 lies 2.2 Å from the site of Si147, on which it was put; N285 lies 2.1 Å from the site of Si139, on which it was put; C131 has moved onto the site of Si147; C127 has moved onto the site of Si139; 10 bonds beyond the defect's own atoms have formed or broken, so the changes include a rearrangement of the stack.", "With the defect in charge +2, C131 lies 2.3 Å from its own site in the clean stack; N284 lies 2.2 Å from the site of Si147, on which it was put; N285 lies 2.1 Å from the site of Si139, on which it was put; C131 has moved onto the site of Si147; C127 has moved onto the site of Si139; 10 bonds beyond the defect's own atoms have formed or broken, so the changes include a rearrangement of the stack.", "With the defect in charge −3, a neighbouring N has moved into the vacant site; N283 lies 2.2 Å from the site of Si142, on which it was put; N285 lies 1.5 Å from the site of Si139, on which it was put; C129 has moved onto the site of Si139; 5 bonds beyond the defect's own atoms have formed or broken, so the changes include a rearrangement of the stack.", "An unpaired electron splits the lines of the atoms that it lies on, and the values are of the mean.", "No value is given where it wasn't run, as r²SCAN's hole had drawn electrons into an empty level. That is so in HSE06 for C131 in charge +3, Si110 in charge +3 and C131 in charge +2.", "No value is given where the hole pulls an empty level under the filled ones, and draws electrons into it, which sudden photoemission need not do. That is so in r²SCAN and PBEsol for C131 in charge +3 and C131 in charge +2, and in r²SCAN for Si110 in charge +3, and in PBEsol for Si110 in charge +2."], "conventions": "A shift is positive where the binding energy is higher, and counts from a layer's mean line in the clean stack: C 1s and Si 2p from that of the 4H-SiC. A mean line is that of the layer's regular inner atoms, with their mean initial state and the mean screening of up to three of them. A shift's initial-state part is that of the core's Kohn–Sham level in the ground state, and its final-state part is the rest, which comes from how the hole is screened. Each binding energy is calculated as a difference from the same line in a gas, and put on an absolute scale by the measured N 1s at 405.56 eV in NH₃ (as given in Huang, J. Chem. Theory Comput., 20, 7990, 2024), C 1s at 290.91 eV in CH₄ (as given in Huang, J. Chem. Theory Comput., 20, 7990, 2024) and Si 2p at 107.3 eV in SiH₄ (as given in Ozaki, arXiv:1607.05544, 2016). A shift uses no measured value. The valence edge of 4H-SiC is its bulk's, at the layer's middle in the clean stack, in each functional's own bands, and a crystal's includes spin–orbit coupling. Its distance from this cell's last filled level is our DFT code's, with r²SCAN's for PBEsol. A measurement from the Fermi level is higher by that level's height over the edge. An IAO charge is an atom's charge in our DFT code's intrinsic atomic orbitals, in HSE06, without the hole. Atoms keep their numbers in the clean stack. A depth counts from the plane that divides two layers, which an interface's own atoms can lie on either side of. Interface 1 is the Si face, (0001), of 4H-SiC under SiO₂. Interface 2 is the C face, (000-1), of 4H-SiC under SiO₂. Added atoms follow the last. A change is an atom's binding energy with the defect, less its own in the clean stack. Places in Å count from the defect's centre, with z across the layers. In the model of the images the defect is three Gaussian charges of either sign, at that centre and 4 Å above and below it, which add up to its own and are fitted to the far atoms' levels.", "mean_lines_of_the_clean_stack": [{"line": "Si 2p", "layer": "4H-SiC", "inner_atoms": 60, "of_which_a_hole_counts_in_the_mean": 1, "shift_eV": "the zero", "Si 2p binding energy from the valence edge of 4H-SiC, eV": {"HSE06": 99.22, "r²SCAN": 99.57, "PBEsol": 99.78}, "standard_deviation_of_their_initial_state_shifts_in_PBEsol_eV": 0.14, "slope_of_the_layer's_initial_state_shifts_along_z_in_PBEsol_eV_per_nm": -0.16, "part of the line that is screening by the other layers, in the continuum model, eV": 0.04}, {"line": "C 1s", "layer": "4H-SiC", "inner_atoms": 60, "of_which_a_hole_counts_in_the_mean": 1, "shift_eV": "the zero", "C 1s binding energy from the valence edge of 4H-SiC, eV": {"HSE06": 281.51, "r²SCAN": 281.81, "PBEsol": 282.26}, "standard_deviation_of_their_initial_state_shifts_in_PBEsol_eV": 0.1, "slope_of_the_layer's_initial_state_shifts_along_z_in_PBEsol_eV_per_nm": -0.16, "part of the line that is screening by the other layers, in the continuum model, eV": 0.04}, {"line": "Si 2p", "layer": "amorphous SiO₂", "inner_atoms": 13, "of_which_a_hole_counts_in_the_mean": 3, "shift_eV": {"HSE06": 2.51, "r²SCAN": 2.57, "PBEsol": 2.38}, "Si 2p binding energy from the valence edge of 4H-SiC, eV": {"HSE06": 101.73, "r²SCAN": 102.15, "PBEsol": 102.16}, "standard_deviation_of_their_initial_state_shifts_in_PBEsol_eV": 0.21, "slope_of_the_layer's_initial_state_shifts_along_z_in_PBEsol_eV_per_nm": 0.25, "part of the line that is screening by the other layers, in the continuum model, eV": -0.19}], "the_same_atoms_in_the_clean_stack": [{"atom": "C131", "place": "3.9 Å into the 4H-SiC from interface 1", "bonds_angstrom": {"Si141": 1.881, "Si136": 1.883, "Si147": 1.885, "Si116": 1.887}, "iao_charge": -1.07, "C 1s shift, eV": {"HSE06": -0.08, "r²SCAN": -0.08, "PBEsol": -0.08}, "parts_of_PBEsol's_shift_eV": {"initial_state": -0.11, "final_state": 0.03}}, {"atom": "Si110", "place": "5.7 Å into the 4H-SiC from interface 1", "bonds_angstrom": {"C94": 1.887, "C102": 1.887, "C97": 1.89, "C125": 1.926}, "iao_charge": 1.05, "Si 2p shift, eV": {"HSE06": 0.1, "r²SCAN": 0.1, "PBEsol": 0.1}, "parts_of_PBEsol's_shift_eV": {"initial_state": 0.12, "final_state": -0.02}}], "with_the_defect": [{"charge": "+3", "net_spin_moment_mu_B": 0, "hirshfeld_spins_in_dft's_HSE06": {"C127": 0.48, "C131": -0.49}, "place": "3.7 Å into the 4H-SiC from interface 1", "new_bonds_angstrom": {"Si112–N285": 1.78, "Si116–N284": 1.77, "C122–C127": 1.42, "C126–N283": 1.55, "C127–C154": 1.42, "C129–N283": 1.59, "C131–C132": 1.41, "C131–C162": 1.41, "Si136–N284": 1.76, "Si140–N285": 1.79, "Si141–N284": 1.79, "Si143–N285": 1.79, "C157–N283": 1.56}, "broken_bonds_angstrom": {"Si112–C127": 3.62, "Si116–C131": 3.6, "C127–Si140": 3.26, "C127–Si143": 3.59, "C131–Si136": 3.58, "C131–Si141": 3.21}, "atoms_with_a_hole": [{"atom": "N283", "which": "added", "place": "3.2 Å into the 4H-SiC from interface 1", "bonds_angstrom": {"C126": 1.55, "C157": 1.557, "C129": 1.589}, "bond_angles_degrees": [114, 115, 118], "iao_charge": -0.24, "N 1s binding energy from the valence edge of 4H-SiC, eV": {"HSE06": 398.84, "r²SCAN": 399.16, "PBEsol": 399.44}}, {"atom": "N285", "which": "added", "place": "4.0 Å into the 4H-SiC from interface 1", "bonds_angstrom": {"Si112": 1.777, "Si140": 1.786, "Si143": 1.787}, "bond_angles_degrees": [112, 115, 118], "iao_charge": -1.02, "N 1s binding energy from the valence edge of 4H-SiC, eV": {"HSE06": 396.92, "r²SCAN": 397.28, "PBEsol": 397.59}}, {"atom": "C131", "which": "2.6 Å from the defect's centre", "place": "2.8 Å into the 4H-SiC from interface 1", "bonds_angstrom": {"C132": 1.414, "C162": 1.414}, "bond_angles_degrees": [141], "iao_charge": 0.1}, {"atom": "Si110", "which": "2.4 Å from the defect's centre", "place": "6.1 Å into the 4H-SiC from interface 1", "bonds_angstrom": {"C97": 1.796, "C94": 1.801, "C102": 1.806}, "bond_angles_degrees": [117, 117, 118], "iao_charge": 1.16, "Si 2p shift, eV": {"PBEsol": 1.0}, "parts_of_PBEsol's_shift_eV": {"initial_state": 1.77, "final_state": -0.77}, "change_eV": {"PBEsol": 0.9}, "parts_of_PBEsol's_change_eV": {"initial_state": 1.65, "final_state": -0.75}}], "near_atoms_angstrom": {"C127": [-1.45, 0.62, 0.85], "N283": [2.27, 0.21, 0.53], "Si110": [0.29, -0.34, -2.33], "C131": [0.27, -2.41, 0.88], "N285": [-0.5, 2.81, -0.23], "C129": [2.4, 1.63, -0.17], "C157": [2.1, 0.17, 2.08], "Si170": [0.75, 1.34, 2.74], "Si143": [1.17, 3.03, 0.38], "C126": [3.2, -0.89, -0.02], "N284": [-2.07, -2.65, -0.23], "Si112": [-0.53, 2.67, -2.0], "Si136": [-3.15, -1.43, 0.44], "Si116": [-1.9, -2.58, -1.99], "Si140": [-1.79, 3.84, 0.47], "C91": [-3.12, -1.31, -2.6], "Si145": [4.15, 2.34, 0.15], "Si175": [3.79, 0.87, 2.9], "Si141": [-2.29, -4.29, 0.45], "Si144": [5.0, -0.55, 0.55], "C130": [1.6, 4.8, -0.16], "C121": [-4.87, -1.8, -0.14], "C124": [-3.99, -4.82, -0.14]}, "PBEsol's initial-state changes of the near atoms' lines, with no hole, eV": {"C127 1s": 3.98, "Si110 2p": 1.65, "C131 1s": 3.96, "C129 1s": 2.51, "C157 1s": 2.49, "Si170 2p": 1.49, "Si143 2p": 1.42, "C126 1s": 2.42, "Si112 2p": 1.21, "Si136 2p": 1.66, "Si116 2p": 1.25, "Si140 2p": 1.3, "C91 1s": 1.05, "Si145 2p": 0.95, "Si175 2p": 0.98, "Si141 2p": 1.21, "Si144 2p": 0.8, "C130 1s": 0.98, "C121 1s": 0.99, "C124 1s": 0.78}}, {"charge": "+2", "net_spin_moment_mu_B": 1, "hirshfeld_spins_in_dft's_HSE06": {"Si110": -0.28, "C127": 0.4, "C131": 0.47}, "place": "3.7 Å into the 4H-SiC from interface 1", "new_bonds_angstrom": {"Si112–N285": 1.78, "Si116–N284": 1.77, "C122–C127": 1.44, "C126–N283": 1.54, "C127–C154": 1.46, "C129–N283": 1.58, "C131–C132": 1.42, "C131–C162": 1.43, "Si136–N284": 1.76, "Si140–N285": 1.78, "Si141–N284": 1.78, "Si143–N285": 1.79, "C157–N283": 1.54}, "broken_bonds_angstrom": {"Si112–C127": 3.52, "Si116–C131": 3.58, "C127–Si140": 3.28, "C127–Si143": 3.52, "C131–Si136": 3.57, "C131–Si141": 3.23}, "atoms_with_a_hole": [{"atom": "N283", "which": "added", "place": "3.2 Å into the 4H-SiC from interface 1", "bonds_angstrom": {"C126": 1.542, "C157": 1.544, "C129": 1.579}, "bond_angles_degrees": [115, 116, 119], "iao_charge": -0.24, "N 1s binding energy from the valence edge of 4H-SiC, eV": {"HSE06": 398.35, "r²SCAN": 398.69, "PBEsol": 399.01}}, {"atom": "N285", "which": "added", "place": "4.0 Å into the 4H-SiC from interface 1", "bonds_angstrom": {"Si140": 1.78, "Si112": 1.78, "Si143": 1.788}, "bond_angles_degrees": [112, 115, 118], "iao_charge": -1.01, "N 1s binding energy from the valence edge of 4H-SiC, eV": {"HSE06": 396.54, "r²SCAN": 396.9, "PBEsol": 397.21}}, {"atom": "C131", "which": "2.5 Å from the defect's centre", "place": "2.9 Å into the 4H-SiC from interface 1", "bonds_angstrom": {"C132": 1.419, "C162": 1.427}, "bond_angles_degrees": [138], "iao_charge": 0.08}, {"atom": "Si110", "which": "2.1 Å from the defect's centre", "place": "5.8 Å into the 4H-SiC from interface 1", "bonds_angstrom": {"C94": 1.845, "C102": 1.858, "C97": 1.859}, "bond_angles_degrees": [110, 111, 113], "iao_charge": 0.91, "Si 2p shift, eV": {"HSE06": 0.36, "r²SCAN": 0.26}, "change_eV": {"HSE06": 0.26, "r²SCAN": 0.16}}], "near_atoms_angstrom": {"C127": [-1.36, 0.59, 0.73], "Si110": [0.25, -0.34, -2.07], "N283": [2.31, 0.22, 0.55], "C131": [0.27, -2.38, 0.84], "C154": [-1.08, 0.82, 2.15], "N285": [-0.51, 2.81, -0.23], "C129": [2.39, 1.62, -0.17], "C157": [2.11, 0.17, 2.08], "Si170": [0.74, 1.33, 2.72], "Si143": [1.16, 3.02, 0.37], "C126": [3.2, -0.9, -0.02], "Si112": [-0.56, 2.65, -2.0], "N284": [-2.09, -2.66, -0.24], "Si136": [-3.15, -1.42, 0.43], "Si116": [-1.9, -2.59, -2.0], "Si140": [-1.8, 3.83, 0.46], "Si145": [4.14, 2.33, 0.15], "Si175": [3.78, 0.87, 2.9], "Si141": [-2.3, -4.29, 0.44], "C130": [1.59, 4.79, -0.17], "Si144": [5.0, -0.55, 0.54], "C121": [-4.87, -1.81, -0.15], "C124": [-4.0, -4.83, -0.15]}, "PBEsol's initial-state changes of the near atoms' lines, with no hole, eV": {"C127 1s": 3.34, "Si110 2p": 1.11, "C131 1s": 3.39, "C154 1s": 1.77, "C129 1s": 2.14, "C157 1s": 2.05, "Si170 2p": 0.99, "Si143 2p": 1.09, "C126 1s": 2.04, "Si112 2p": 0.84, "Si136 2p": 1.24, "Si116 2p": 0.87, "Si140 2p": 0.96, "Si145 2p": 0.63, "Si175 2p": 0.6, "Si141 2p": 0.89, "C130 1s": 0.67, "Si144 2p": 0.47, "C121 1s": 0.64, "C124 1s": 0.51}}, {"charge": "−3", "net_spin_moment_mu_B": 0, "place": "3.8 Å into the 4H-SiC from interface 1", "new_bonds_angstrom": {"Si110–N285": 1.67, "Si114–N283": 1.71, "C122–C129": 1.56, "C127–C129": 1.55, "C129–N285": 1.28, "C131–N284": 1.54, "C132–N284": 1.55, "Si143–N283": 1.76, "Si145–N283": 1.75, "C162–N284": 1.56}, "broken_bonds_angstrom": {"Si114–C129": 4.1, "C129–Si143": 3.02, "C129–Si145": 5.34}, "atoms_with_a_hole": [{"atom": "N283", "which": "added", "place": "4.1 Å into the 4H-SiC from interface 1", "bonds_angstrom": {"Si114": 1.705, "Si145": 1.753, "Si143": 1.762}, "bond_angles_degrees": [111, 119, 120], "iao_charge": -1.05, "N 1s binding energy from the valence edge of 4H-SiC, eV": {"HSE06": 394.38, "r²SCAN": 394.77, "PBEsol": 395.17}}, {"atom": "N285", "which": "added", "place": "4.2 Å into the 4H-SiC from interface 1", "bonds_angstrom": {"C129": 1.284, "Si110": 1.673}, "bond_angles_degrees": [126], "iao_charge": -0.68, "N 1s binding energy from the valence edge of 4H-SiC, eV": {"HSE06": 393.7, "r²SCAN": 394.09, "PBEsol": 394.52}}, {"atom": "C131", "which": "bonded to the added N", "place": "3.7 Å into the 4H-SiC from interface 1", "bonds_angstrom": {"N284": 1.542, "Si141": 1.9, "Si136": 1.939, "Si116": 1.944}, "iao_charge": -0.64, "C 1s shift, eV": {"HSE06": 0.19, "r²SCAN": 0.17, "PBEsol": 0.17}, "parts_of_PBEsol's_shift_eV": {"initial_state": 0.19, "final_state": -0.02}, "change_eV": {"HSE06": 0.26, "r²SCAN": 0.25, "PBEsol": 0.24}, "parts_of_PBEsol's_change_eV": {"initial_state": 0.29, "final_state": -0.05}}, {"atom": "Si110", "which": "bonded to the added N", "place": "5.7 Å into the 4H-SiC from interface 1", "bonds_angstrom": {"N285": 1.673, "C97": 1.891, "C94": 1.893, "C102": 1.902}, "iao_charge": 1.18, "Si 2p shift, eV": {"HSE06": -0.93, "r²SCAN": -0.95, "PBEsol": -0.95}, "parts_of_PBEsol's_shift_eV": {"initial_state": -1.03, "final_state": 0.08}, "change_eV": {"HSE06": -1.03, "r²SCAN": -1.05, "PBEsol": -1.05}, "parts_of_PBEsol's_change_eV": {"initial_state": -1.14, "final_state": 0.09}}], "near_atoms_angstrom": {"N285": [-0.74, 0.28, -0.39], "C129": [-1.62, 1.14, -0.01], "Si110": [-0.33, -0.07, -1.97], "N284": [-0.82, -2.39, 0.76], "C127": [-1.21, 2.63, -0.11], "N283": [1.88, 2.28, -0.35], "C132": [0.38, -3.08, 0.06], "C162": [-0.74, -2.03, 2.28], "C122": [-3.11, 0.69, -0.09], "Si143": [0.59, 3.14, 0.49], "C131": [-2.19, -2.44, 0.05], "C94": [-1.6, 1.11, -2.73], "Si114": [1.82, 2.08, -2.04], "Si136": [-3.52, -1.12, 0.53], "C98": [0.53, 3.31, -2.67], "Si145": [3.53, 2.51, 0.19], "C160": [3.51, 2.45, 1.9], "Si146": [0.13, -4.88, 0.6], "Si174": [-1.2, -3.74, 3.11], "C130": [0.94, 4.95, -0.1], "Si141": [-2.84, -4.15, 0.55], "C100": [3.56, 2.55, -2.65], "C134": [3.99, 4.29, -0.22]}, "PBEsol's initial-state changes of the near atoms' lines, with no hole, eV": {"C129 1s": 2.11, "Si110 2p": -1.14, "C127 1s": -0.39, "C132 1s": 0.15, "C162 1s": -0.19, "C122 1s": -0.39, "Si143 2p": -0.6, "C131 1s": 0.29, "C94 1s": -1.2, "Si114 2p": -0.86, "Si136 2p": -0.88, "C98 1s": -0.88, "Si145 2p": -0.83, "C160 1s": -1.22, "Si146 2p": -1.15, "Si174 2p": -1.27, "C130 1s": -0.88, "Si141 2p": -1.02, "C100 1s": -0.87, "C134 1s": -0.98}}], "agreement_of_the_functionals_on_the_changes": {"margin": 0.1, "all methods": {"on_each_atom's_sign": {"agree": 3, "disagree": 0}, "on_each_pair's_order": {"agree": 2, "disagree": 0, "too_close_to_tell": 1}}, "HSE06 against PBEsol": {"on_each_atom's_sign": {"agree": 2, "disagree": 0}, "on_each_pair's_order": {"agree": 1, "disagree": 0}, "mean_difference": 0.02, "mean_absolute_difference_as_percent_of_the_mean_size": 3.1, "mean_absolute_difference_in_changes_between_atoms_as_percent_of_their_mean_size": 0.0}, "r²SCAN against PBEsol": {"on_each_atom's_sign": {"agree": 2, "disagree": 0}, "on_each_pair's_order": {"agree": 1, "disagree": 0}, "mean_difference": 0.005, "mean_absolute_difference_as_percent_of_the_mean_size": 0.8, "mean_absolute_difference_in_changes_between_atoms_as_percent_of_their_mean_size": 0.8}}, "median minutes for one hole on 32 CPUs, with each functional starting from the last one's orbitals": {"PBEsol": 4.0, "r²SCAN": 4.9, "HSE06": 20.7}, "run_times": ["single points of the ground state in VASP, in PBEsol, then r²SCAN, then HSE06, 4 runs (281 to 282 atoms): 1,246 to 3,472 s each on 32 vCPUs (AMD EPYC, Intel Xeon).", "single points with a core hole in VASP, in PBEsol, then r²SCAN, then HSE06, 16 runs (281 to 282 atoms): 1,080 to 3,801 s each on 32 vCPUs (AMD EPYC, Intel Xeon).", "single points with a core hole in VASP, in PBEsol, then r²SCAN, 4 runs (281 atoms): 1,095 to 3,105 s each on 32 vCPUs (AMD EPYC, Intel Xeon)."]}